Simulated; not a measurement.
{"formula": "ZnO", "space_group": "P6_3mc", "property": "relaxed structure and ground state", "method": {"name": "r²SCAN+rVV10", "program": "dft", "in_general": "The crystal is relaxed with density functional theory in a plane-wave PAW code, using r²SCAN+rVV10, with spin. That is r²SCAN, a meta-GGA functional, with the nonlocal rVV10 term for dispersion forces. DFT starts from a learned potential's guess (PET-MAD or PET-OMat) where that lies near the starting structure, and from the starting structure too where the guess goes far. A few collinear magnetic orders are tried wherever a moment survives, and the relaxation keeps the starting symmetry unless such an order lowers it. All this is at 0 K, for perfectly ordered crystals, without zero-point energy, spin–orbit coupling or a Hubbard U."}, "structure": {"cell": {"a": 3.226, "c": 5.194}, "sites": [["Zn", "2b", "1/3", "2/3", 0], ["O", "2b", "1/3", "2/3", 0.3799]], "relaxed_in": "r²SCAN+rVV10", "starting_structure": "a measured one from the Crystallography Open Database", "before_relaxation": {"space_group": "P6_3mc", "cell": {"a": 3.249, "c": 5.206}, "sites": [["Zn", "2b", "1/3", "2/3", 0], ["O", "2b", "1/3", "2/3", 0.379]]}}, "values": {"volume_Å3_per_atom": 11.7, "density_g_per_cm3": 5.77, "formation_energy_eV_per_atom": -1.665, "cohesive_energy_eV_per_atom": 3.93, "band_gap_eV": 1.19, "least_direct_gap_eV": 1.19, "magnetic_order": "none"}, "measured": ["Measured at 298 K: a = 3.249 Å and c = 5.206 Å (Schreyer et al., Journal of Applied Crystallography, 2014; COD 2300450). The relaxed volume is 1.6% smaller. In the measured cell, the relaxed fractional coordinates put every atom within 0.01 Å of its measured place."], "notes_on_the_results": {"notes": ["Relaxed ZnO: space group P6_3mc, 4 atoms in the primitive cell, 11.70 Å³ per atom, 5.77 g/cm³", "Neighbours: Zn has 4 O (3 at 1.96 and 1 at 1.97 Å) [ZnO₄ tetrahedron]. O has 4 Zn (3 at 1.96 and 1 at 1.97 Å). The shortest Zn–Zn distance is 3.20 Å.", "Formation energy: −1.665 eV per atom, from hcp Zn (space group P6_3/mmc) and O₂ molecules.", "Magnetism: no moments survive from a start with parallel spins.", "Band gap (r²SCAN+rVV10): 1.19 eV, direct, at Γ."]}, "run_times": {"this_calculation": ["r²SCAN+rVV10 single point, 2 runs (4 atoms): 3 s (1,008 k-points) and 6 s (245 k-points, spin-polarised) on 4 vCPUs (Intel Xeon).", "r²SCAN+rVV10 relaxation (4 atoms, 245 k-points, 4 steps): 8 s on 4 vCPUs (Intel Xeon).", "r²SCAN+rVV10 single point with band energies, 2 runs (4 atoms, 245 k-points): 2 s (bands at 3 k-points) and 16 s (bands at 125 k-points) on 4 vCPUs (Intel Xeon).", "Together these used 2.3 vCPU-minutes."]}}